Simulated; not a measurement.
{"formula": "CsTl2InCl6", "space_group": "R-3", "property": "effective masses", "method": {"name": "r²SCAN+rVV10 without spin–orbit coupling or phonons, as the bare bands' conductivity masses, averaged over each edge's carriers at 300 K", "program": "The DFT code and BoltzTraP2 26.3.1"}, "notes": ["A carrier's mass is the harmonic mean over directions.", "The distance to the next band is the least at one k-point, among the states within 0.1 eV of the edge.", "Spin–orbit coupling on its heavy atoms can change the masses markedly.", "Coordinates of k are in the reciprocal axes of the conventional cell.", "The remaining notes are on the crystal's structure and ground state.", "Without spin–orbit coupling, the gap in r²SCAN+rVV10 of a halide of Tl or Pb is typically about 10% too narrow."], "caution": "Some of these results are doubtful; see the notes after them.", "values": {"electron_mass_mₑ": 3.6, "electron_masses_by_direction_mₑ": {"in the ab plane": 2.9, "along c": 6.3}, "electron_density_of_states_mass_mₑ": 6.1, "effective_density_of_conduction_states_at_300_K_per_cm3": 3.8e+20, "conduction_bottom_at": "zone-boundary point k = (0, 0.5, 1)", "distance_to_the_next_conduction_band_eV": 0.47, "hole_mass_mₑ": 2.0, "hole_masses_by_direction_mₑ": {"in the ab plane": 1.6, "along c": 4.4}, "hole_density_of_states_mass_mₑ": 2.0, "effective_density_of_valence_states_at_300_K_per_cm3": 6.9e+19, "valence_top_at": "zone-boundary point k = (0, 0, 1.5)", "distance_to_the_next_valence_band_eV": 0.25}, "structure": {"cell": {"a": 8.24, "c": 16.93}, "sites": [["Cs", "3a", 0, 0, 0], ["Tl", "6c", 0, 0, 0.2698], ["In", "3b", 0, 0, 0.5], ["Cl", "18f", 0.0161, 0.2562, 0.5872]], "relaxed_in": "r²SCAN+rVV10", "starting_structure": "a calculated one from the Alexandria database"}, "ground_state": {"method": "r²SCAN+rVV10", "program": "dft", "energy_above_hull_meV_per_atom": 60, "magnetic_order": "none"}, "notes_on_the_results": {"notes": ["The remaining notes are on the crystal's structure and ground state.", "The crystal's relaxation moved far from the starting structure.", "The crystal's relaxation began in space group R3 with 10 atoms in the primitive cell, and ended within 0.03 Å of the higher symmetry of space group R-3."], "on_the_method": {"known_error": "We have no test on bands as narrow as its electrons', whose masses depend strongly on the functional, and whose real carriers often hop as small polarons, while in our tests the holes' masses of nine semiconductors were 13% off HSE06's."}}, "run_times": {"this_property": ["r²SCAN+rVV10 single point with band energies (10 atoms, 3×3×3 k-mesh, bands at 30 k-points): 20 s on 4 vCPUs (Intel Xeon).", "r²SCAN+rVV10 single point with band energies, 4 runs (10 atoms, 3×3×3 k-mesh): from 18 s (bands at 171 k-points) to 28 s (bands at 320 k-points) on 16 vCPUs (Intel Xeon), summing to 90 s.", "BoltzTraP2, band interpolation and Boltzmann transport (10 atoms, 3 bands, 393 irreducible k-points): 4 s on 4 vCPUs (AMD EPYC).", "Together these used 26 vCPU-minutes."]}}